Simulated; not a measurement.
{"formula": "MnRhIr2", "space_group": "I-4m2", "property": "electric field gradients and quadrupole couplings", "method": {"name": "r²SCAN", "program": "dft", "known_error": "These runs use the DFT code's usual PAW data, as the ground state did."}, "notes": ["The gradients are for atoms at rest. Vzz is the tensor's principal value of largest size. A coupling is the size of eQVzz/h, for the isotope's tabulated quadrupole moment Q (Stone, IAEA, INDC(NDS)-0833, 2021). A site's number counts its element's sites in the structure's order.", "Spin–orbit coupling is left out, which can move the gradients at and beside Ir. In our tests it moved some heavy elements' by next to nothing, and Bi's in Bi₂Se₃ by over half.", "The gradients are those of the magnetic state, whose order, uneven filling of the orbitals or slight distortion can give a site a gradient or an asymmetry that the structure's symmetry forbids. Where it makes a site's atoms differ, the largest is given. An NQR line leaves out the hyperfine field of that order, which would split it.", "The remaining notes are on the crystal's structure and ground state.", "r²SCAN can give a metal moments that are too large, or that the real one lacks, and can choose the wrong order."], "caution": "Some of these results are doubtful; see the notes after them.", "structure": {"cell": {"a": 3.808, "c": 7.649}, "sites": [["Mn", "2a", 0, 0, 0], ["Rh", "2c", 0, 0.5, 0.25], ["Ir", "2b", 0, 0, 0.5], ["Ir", "2d", 0, 0.5, 0.75]], "relaxed_in": "r²SCAN", "starting_structure": "a calculated one from the Alexandria database"}, "values": {"sites": {"Mn": {"Vzz_1e21_V_per_m2": -0.32, "asymmetry": 0.0, "isotope": "55Mn", "quadrupole_coupling_size_MHz": 2.52, "highest_NQR_line_MHz": 0.755}, "Rh": {"Vzz_1e21_V_per_m2": 2.03, "asymmetry": 0.0}, "Ir1": {"Vzz_1e21_V_per_m2": -3.41, "asymmetry": 0.0, "Vzz_axis": "along c", "isotope": "191Ir", "quadrupole_coupling_size_MHz": 67.2, "highest_NQR_line_MHz": 33.6}, "Ir2": {"Vzz_1e21_V_per_m2": 2.55, "asymmetry": 0.0, "Vzz_axis": "along c", "isotope": "191Ir", "quadrupole_coupling_size_MHz": 50.4, "highest_NQR_line_MHz": 25.2}}}, "ground_state": {"method": "r²SCAN", "program": "dft", "energy_above_hull_meV_per_atom": 6, "magnetic_order": "antiferromagnetic"}, "notes_on_the_results": {"notes": ["At Ir1, a coarser mesh of k-points changes the gradient by 9%.", "By Löwdin's projections in the DFT code, Ir1's d orbitals hold 7.92 electrons, and dxy + dx²−y² − (dxz + dyz)/2 − dz² is +0.07, with z along the axis of Vzz; Ir2's d orbitals hold 7.96 electrons, and dxy + dx²−y² − (dxz + dyz)/2 − dz² is +0.02, with z along the axis of Vzz. These counts move charge from anions to cations, so they compare only between sites with like neighbours, and to about 0.03 electron. A positive imbalance makes Vzz more positive, but uneven p orbitals, which aren't counted, often outweigh it.", "The gradient at Ir1 and Ir2 is less sure than the known error says.", "At Mn and Rh, a coarser mesh of k-points may change the gradient by up to a quarter, or by 0.04 × 10²¹ V/m² where it is small."]}, "run_times": {"this_property": ["r²SCAN single point with electric field gradients (8 atoms, 3,584 k-points, spin-polarised): 1.9 min on 16 vCPUs (Intel Xeon).", "r²SCAN single point with electric field gradients on a coarser k-mesh as a check (8 atoms, 1,690 k-points, spin-polarised): 96 s on 4 vCPUs (Intel Xeon).", "r²SCAN single point (8 atoms, 810 k-points, spin-polarised): 3.4 min on 4 vCPUs (Intel Xeon).", "Together these used 50 vCPU-minutes."]}}